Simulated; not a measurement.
{"formula": "BaAsF", "space_group": "Cmcm", "property": "relaxed structure and formation energy", "method": {"name": "r²SCAN+rVV10", "program": "dft", "known_error": "On compounds with a large volume per atom in our tests, it missed measured formation enthalpies by 0.06 eV per atom and volumes by 1.7% on average. Its competing phases and elements may have used any of our builds. Put on one zero, their energies agreed within 0.13 meV per atom in nine of ten, but about one magnetic run in fifty ended in another state."}, "notes": ["A learned potential took the relaxation's first steps, and DFT finished it. No distortion of lower symmetry was looked for, except any that an order of spins or orbitals brings, so the crystal may be unstable against one.", "The hull is built from a list of measured and predicted phases of these elements, in the same method. Most of those were relaxed by a learned potential and then loosely by DFT, which in a few left the potential's cell as it was.", "The states at the Fermi level are averaged over about 0.1 eV.", "The formation energy is relative to bcc Ba, grey As and F₂ molecules.", "Our list of phases has no other structure of this formula, so none was compared."], "values": {"formation_energy_eV_per_atom": -2.627, "energy_above_hull_meV_per_atom": 0, "cohesive_energy_eV_per_atom": 4.68, "band_gap_eV": 0.0, "states_at_fermi_level_per_eV_per_atom": 0.18, "unenhanced_sommerfeld_coefficient_mJ_per_K2_per_mol_of_atoms": 0.42, "density_g_per_cm3": 5.42, "volume_Å3_per_atom": 23.61, "magnetic_order": "none", "dimensions_of_bonding": 3, "is_polar": false, "nearest_neighbours_Å": {"As–As": 2.48, "Ba–F": 2.64}, "neighbours": {"Ba": "4 F at 2.64 Å and 6 As (4 at 3.50 and 2 at 3.58 Å)", "As": "2 As at 2.48 Å (122° apart) and 6 Ba (4 at 3.50 and 2 at 3.58 Å)", "F": "4 Ba at 2.64 Å"}, "lowest_mixture_of_other_formulas": [{"formula": "BaAs2", "space_group": "Pc", "share_of_atoms": 0.5, "formation_energy_eV_per_atom": -0.992, "structure_is_from": "the Materials Project"}, {"formula": "BaF2", "space_group": "Fm-3m", "share_of_atoms": 0.5, "formation_energy_eV_per_atom": -4.222, "structure_is_from": "the Materials Project"}], "energy_above_that_mixture_meV_per_atom": -20}, "structure": {"cell": {"a": 4.471, "b": 14.614, "c": 4.336}, "sites": [["Ba", "4c", 0, 0.1503, 0.25], ["As", "4c", 0, 0.4586, 0.25], ["F", "4c", 0, 0.7463, 0.25]], "relaxed_in": "r²SCAN+rVV10", "before_relaxation": {"source": "a calculated one from the Alexandria database", "space_group": "Cmcm", "cell": {"a": 4.46, "b": 15.038, "c": 4.524}, "sites": [["Ba", "4c", 0, 0.151, 0.25], ["As", "4c", 0, 0.4641, 0.25], ["F", "4c", 0, 0.7502, 0.25]]}}, "notes_on_the_results": {"notes": ["Through its 6 As and 4 F, Ba shares faces with 6 Ba, edges with 8 Ba, and corners with 4 Ba.", "The relaxed crystal is itself among the listed phases, one from Alexandria.", "No moments survive from a start with parallel spins.", "Its electrons could fill whole bands, but these overlap the next by at least 0.80 eV."]}, "run_times": {"relaxation_and_ground_state": ["The learned potential PET-MAD, first guess at the structure, which DFT may not use (6 atoms): 10 s on 4 vCPUs (Intel Xeon).", "r²SCAN+rVV10 single point, 3 runs (6 atoms): from 5 s (224 k-points, light settings) to 12 s (64 k-points, spin-polarised) on 4 vCPUs, summing to 24 s.", "r²SCAN+rVV10 single point (6 atoms, 672 k-points): 3 s on one H100 GPU.", "r²SCAN+rVV10 relaxation (6 atoms, 280 k-points, 6 steps): 19 s on 4 vCPUs (Intel Xeon Platinum 8488C).", "r²SCAN+rVV10 single point with band energies (6 atoms, 336 k-points, bands at 286 k-points): 22 s on 4 vCPUs (Intel Xeon 6975P-C).", "Together these used 5.0 vCPU-minutes and 3 s of an H100."]}}